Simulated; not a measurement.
{"material": "amorphous SiO₂/largely crystalline HfO₂ with an oxide layer of 75% Ge and 25% In", "family": "dipole layers between amorphous silica and largely crystalline hafnia", "design": {"dopant": "In", "codopant": "Ge", "share": 75}, "added_cations_1e14_per_cm2": {"Ge": 5.44, "In": 1.81}, "method": "Learned potentials made this structure. NEP89 quenched the two films, and PET-MAD relaxed them, and then, with every mass set to 25 u, melted the middle of the stack at 5000 K, held it at 3200 K for 4.5 ps, cooled it to 1400 K in 9 ps and then to 100 K, and relaxed it. r²SCAN at 500 eV (PAW, Γ point, dipole correction) then relaxed it for up to 12 steps, towards 0.12 eV/Å. Atoms tagged 0 stayed where the potentials put them, and those tagged 2 moved as one body. The undoped stacks' and crystalline oxides' values were calculated beforehand in the DFT code, with the same PAW files. A threshold shift is the vacuum step of a blank, which is the same stack with a layer of HfO₂, less this stack's.", "check_against_measurements": "This method missed its check: for six elements, differences between mean shifts were 0.32 V off, where 0.25 was allowed and predicting no change gives 0.44. That supports a large change's direction, and not its size. The other quantities are unchecked. No measured shift was compared for Ge. No measured shift was compared for In.", "limits": "There is no silicon channel, gate metal or fixed charge, and the layer was put at the interface by hand. The potentials have no explicit long-range electrostatics. PET-MAD's energies favour large dipoles more than r²SCAN's do, so it probably exaggerates differences between layers. The slab's free faces can set its gap. The melt's height is fixed by an assumed volume for each oxide, which the added thickness mostly repeats.", "note": "This is one small glass. Its step scatters from glass to glass by 0.6 to 1.2 V, depending on the layer, so only the mean of many is a prediction. A state's shares are as the DFT code divides it among the atoms, and another division would give other shares.", "zero_of_the_shifts": "The blank only adds HfO₂ to HfO₂, which should shift nothing, yet its vacuum step lies 0.26 ± 0.05 V from that of the stack with no layer, for an unknown cause. So the zero of these shifts is unsure by about that much, and those from the blank were mostly more negative than the measured ones. This layer's mean shift is negative from the blank and positive from the stack with no layer, so the calculation doesn't show which way it moves a threshold.", "threshold_shift_of_all_cells_V": {"mean": -0.107, "standard_error": 0.071, "cells": 124, "mean_from_the_stack_with_no_layer": 0.168}, "r2SCAN": {"vacuum_step_hafnia_less_silica_eV": -1.977, "slab_gap_eV": 4.021, "highest_filled_state_shares": {"O": 0.95, "Si": 0.03, "Hf": 0.0, "Ge": 0.0, "In": 0.01}, "lowest_empty_state_shares": {"O": 0.58, "Si": 0.03, "Hf": 0.12, "Ge": 0.16, "In": 0.12}, "threshold_shift_V": 0.452, "largest_force_left_eV_per_angstrom": 0.091, "dopants": {"Ge": {"effective_coordination_number": 4.41, "oxygen_bond_angstrom": 1.792, "share_of_its_oxygens_on_Si": 0.29, "share_of_its_oxygens_on_Hf": 0.62}, "In": {"effective_coordination_number": 4.56, "oxygen_bond_angstrom": 2.099, "share_of_its_oxygens_on_Si": 0.5, "share_of_its_oxygens_on_Hf": 0.5}}, "Si_O_Si_bridges": 41, "oxygens_on_one_Si": 14, "O_O_bonds": 0}, "structure_from_the_learned_potentials": {"cell_angstrom": [10.5, 10.5, 29.0], "elements": "O Si Si O O O Si O O O O Si O Si Si O Si Si O O O Si Si O O O O O O O O O Si O O O Si Si O O O Si O O O O Si O Si O Si O O O O Si O O Si Si O O Si Si O O Si O Si O O O Hf O O Hf O O Hf O O O Hf Hf Hf O O Hf O O Hf O O Hf O O O Hf O O O O O O Hf Hf O O O O O O O O O O O Hf Hf O O O O O O Hf Hf O O Hf O O Hf Hf Hf O O O O Hf O Hf Hf Hf Ge O Ge In O O O O O O Ge Ge O Ge O O O O O O O In Ge", "tags": "11011110011110101111101110110111100101000000001100000110011111001001000012212211222112212211122211111112211121121222122111212212221122222111122111111111111111111111111", "positions_angstrom": [[1.563, 2.457, 9.315], [1.489, 7.78, 9.238], [0.545, 3.571, 8.799], [0.816, 2.357, 11.786], [10.418, 4.404, 10.026], [6.078, 2.724, 11.864], [6.831, 9.025, 14.348], [4.433, 6.752, 5.212], [5.133, 9.379, 5.708], [9.43, 8.881, 10.468], [4.846, 5.464, 9.422], [9.943, 5.936, 10.323], [9.555, 0.904, 10.415], [8.955, 9.348, 6.848], [4.711, 1.86, 11.734], [5.259, 4.156, 5.268], [9.08, 0.572, 17.111], [0.043, 10.359, 13.84], [2.471, 0.491, 10.755], [1.638, 8.612, 10.567], [9.956, 6.316, 11.87], [8.358, 6.497, 8.102], [2.167, 9.67, 11.619], [5.699, 6.508, 18.252], [4.022, 6.805, 16.207], [4.256, 7.725, 7.649], [8.492, 6.359, 9.723], [3.015, 9.42, 15.858], [6.817, 6.023, 8.026], [3.465, 2.756, 11.177], [0.948, 0.244, 15.095], [4.336, 1.556, 13.311], [6.118, 0.517, 9.37], [9.848, 2.943, 7.824], [9.446, 10.3, 8.062], [7.131, 7.927, 13.219], [4.066, 5.213, 5.646], [2.066, 2.039, 10.778], [5.896, 3.523, 7.678], [5.955, 1.586, 5.753], [10.474, 4.151, 5.535], [6.244, 3.152, 6.132], [1.408, 8.662, 7.885], [2.59, 8.597, 5.645], [10.284, 9.016, 5.923], [8.441, 7.936, 7.422], [7.238, 2.917, 10.744], [8.606, 2.891, 11.614], [6.064, 0.06, 6.366], [7.864, 3.404, 5.946], [1.165, 8.214, 6.352], [2.559, 4.74, 5.198], [1.379, 4.453, 7.701], [7.036, 1.859, 9.528], [3.353, 9.118, 12.523], [1.242, 4.994, 6.15], [0.971, 6.608, 6.181], [2.653, 6.68, 9.357], [9.799, 1.804, 11.721], [8.926, 10.123, 9.622], [7.281, 9.908, 9.601], [7.055, 4.297, 9.986], [9.262, 3.897, 6.61], [3.867, 6.323, 8.439], [0.934, 10.112, 12.545], [5.434, 0.229, 7.866], [4.122, 8.143, 6.051], [0.235, 6.814, 9.217], [6.134, 4.733, 8.739], [9.126, 5.378, 7.252], [7.634, 10.082, 6.209], [3.843, 5.244, 7.245], [3.674, 2.356, 18.383], [5.508, 7.608, 21.985], [5.507, 10.332, 21.792], [2.034, 10.206, 19.67], [9.008, 7.608, 21.984], [7.26, 5.122, 23.746], [8.426, 4.75, 15.719], [0.239, 5.863, 19.93], [9.01, 10.331, 21.792], [0.257, 2.681, 23.796], [9.008, 3.829, 23.373], [8.809, 5.191, 19.477], [9.129, 10.154, 19.78], [3.757, 5.122, 23.747], [9.006, 2.357, 21.984], [3.506, 8.146, 14.236], [3.757, 7.93, 23.798], [7.257, 2.68, 23.802], [0.405, 7.432, 18.356], [0.104, 8.786, 19.805], [5.601, 3.426, 18.118], [9.009, 9.078, 23.375], [0.258, 7.93, 23.798], [0.258, 10.373, 23.749], [4.488, 4.162, 14.686], [2.207, 4.883, 19.641], [1.985, 3.399, 18.394], [3.766, 8.95, 19.832], [3.924, 3.769, 19.928], [1.97, 8.801, 18.116], [8.911, 4.501, 17.586], [0.257, 5.123, 23.747], [2.008, 3.828, 23.373], [7.171, 8.008, 17.768], [3.82, 6.265, 20.016], [8.369, 9.814, 17.855], [7.258, 10.371, 23.749], [0.242, 0.857, 20.187], [7.354, 8.538, 15.833], [9.009, 5.082, 21.789], [2.078, 6.274, 18.154], [2.009, 10.331, 21.792], [5.508, 5.082, 21.79], [5.508, 2.357, 21.986], [7.255, 6.166, 20.209], [5.508, 3.829, 23.373], [7.257, 6.493, 22.273], [8.899, 6.982, 18.251], [0.103, 0.32, 17.591], [7.161, 8.904, 19.712], [2.008, 2.356, 21.984], [8.296, 3.133, 14.568], [3.758, 2.681, 23.799], [3.757, 1.242, 22.275], [5.599, 4.964, 19.63], [7.258, 7.93, 23.8], [2.007, 5.082, 21.79], [2.008, 9.078, 23.374], [7.269, 1.02, 20.109], [5.599, 0.979, 18.226], [0.257, 6.492, 22.272], [5.509, 9.078, 23.375], [0.256, 1.242, 22.274], [2.007, 7.608, 21.982], [3.758, 10.372, 23.75], [2.563, 0.618, 17.887], [7.389, 3.68, 19.761], [3.834, 7.466, 18.232], [8.905, 0.603, 15.548], [7.257, 1.242, 22.275], [3.757, 6.493, 22.272], [5.495, 10.023, 19.704], [7.807, 1.454, 14.472], [8.385, 1.871, 17.806], [0.111, 7.546, 14.885], [4.794, 0.002, 16.346], [3.668, 1.054, 20.1], [5.281, 8.994, 17.771], [1.661, 7.366, 14.209], [4.701, 6.664, 13.715], [0.281, 8.324, 16.459], [6.226, 1.692, 15.358], [5.028, 5.775, 15.156], [1.534, 10.039, 16.662], [5.246, 9.3, 14.676], [4.712, 2.471, 14.781], [3.82, 1.904, 16.176], [9.767, 8.871, 13.959], [7.3, 10.47, 13.651], [9.637, 6.134, 15.031], [5.078, 0.662, 10.64], [6.675, 5.587, 15.721], [9.554, 1.064, 13.203], [8.754, 7.951, 12.09], [6.914, 2.254, 18.736]]}, "structure_after_r2SCAN": {"cell_angstrom": [10.5, 10.5, 29.0], "elements": "O Si Si O O O Si O O O O Si O Si Si O Si Si O O O Si Si O O O O O O O O O Si O O O Si Si O O O Si O O O O Si O Si O Si O O O O Si O O Si Si O O Si Si O O Si O Si O O O Hf O O Hf O O Hf O O O Hf Hf Hf O O Hf O O Hf O O Hf O O O Hf O O O O O O Hf Hf O O O O O O O O O O O Hf Hf O O O O O O Hf Hf O O Hf O O Hf Hf Hf O O O O Hf O Hf Hf Hf Ge O Ge In O O O O O O Ge Ge O Ge O O O O O O O In Ge", "tags": "11011110011110101111101110110111100101000000001100000110011111001001000012212211222112212211122211111112211121121222122111212212221122222111122111111111111111111111111", "positions_angstrom": [[1.504, 2.43, 9.384], [1.461, 7.749, 9.209], [0.545, 3.571, 8.799], [0.708, 2.262, 11.877], [10.405, 4.376, 10.04], [5.971, 2.667, 11.845], [6.573, 8.619, 14.14], [4.433, 6.752, 5.212], [5.133, 9.379, 5.708], [9.385, 8.847, 10.431], [4.85, 5.473, 9.423], [9.951, 5.904, 10.324], [9.524, 0.875, 10.396], [8.955, 9.348, 6.848], [4.618, 1.778, 11.692], [5.259, 4.156, 5.268], [8.754, -0.005, 16.973], [-0.192, 10.056, 13.789], [2.416, 0.454, 10.9], [1.508, 8.631, 10.496], [9.897, 6.305, 11.862], [8.358, 6.497, 8.102], [2.057, 9.568, 11.64], [5.367, 5.904, 18.12], [3.769, 6.36, 16.05], [4.256, 7.725, 7.649], [8.482, 6.354, 9.737], [2.72, 8.882, 15.681], [6.817, 6.023, 8.026], [3.371, 2.726, 11.229], [0.678, -0.132, 15.095], [4.26, 1.292, 13.214], [6.09, 0.496, 9.36], [9.848, 2.943, 7.824], [9.446, 10.3, 8.062], [6.86, 7.565, 12.965], [4.066, 5.213, 5.646], [1.968, 1.994, 10.86], [5.896, 3.523, 7.678], [5.955, 1.586, 5.753], [10.474, 4.151, 5.535], [6.244, 3.152, 6.132], [1.408, 8.662, 7.885], [2.59, 8.597, 5.645], [10.284, 9.016, 5.923], [8.441, 7.936, 7.422], [7.166, 2.888, 10.765], [8.526, 2.81, 11.646], [6.064, 0.06, 6.366], [7.864, 3.404, 5.946], [1.165, 8.214, 6.352], [2.559, 4.74, 5.198], [1.379, 4.453, 7.701], [6.994, 1.838, 9.54], [3.203, 8.83, 12.457], [1.242, 4.994, 6.15], [0.971, 6.608, 6.181], [2.652, 6.682, 9.362], [9.694, 1.696, 11.758], [8.899, 10.104, 9.601], [7.254, 9.888, 9.596], [7.031, 4.277, 10.005], [9.262, 3.897, 6.61], [3.867, 6.323, 8.439], [0.826, 9.96, 12.575], [5.434, 0.229, 7.866], [4.122, 8.143, 6.051], [0.224, 6.755, 9.18], [6.134, 4.733, 8.739], [9.126, 5.378, 7.252], [7.634, 10.082, 6.209], [3.843, 5.244, 7.245], [3.348, 1.745, 18.241], [5.198, 6.942, 21.812], [5.196, 9.665, 21.619], [1.73, 9.574, 19.508], [8.697, 6.941, 21.811], [6.949, 4.455, 23.574], [8.212, 4.341, 15.571], [-0.066, 5.247, 19.747], [8.7, 9.665, 21.619], [-0.053, 2.015, 23.624], [8.697, 3.162, 23.2], [8.507, 4.595, 19.299], [8.839, 9.445, 19.588], [3.446, 4.456, 23.574], [8.695, 1.691, 21.811], [3.285, 7.673, 14.048], [3.446, 7.264, 23.626], [6.947, 2.014, 23.629], [0.112, 6.801, 18.101], [-0.204, 8.097, 19.608], [5.289, 2.818, 17.971], [8.699, 8.412, 23.202], [-0.052, 7.264, 23.625], [-0.052, 9.706, 23.576], [4.396, 3.714, 14.827], [1.882, 4.264, 19.466], [1.657, 2.78, 18.233], [3.482, 8.33, 19.664], [3.602, 3.151, 19.762], [1.675, 8.175, 17.953], [8.705, 3.955, 17.396], [-0.054, 4.456, 23.574], [1.698, 3.162, 23.2], [6.861, 7.41, 17.482], [3.493, 5.631, 19.865], [7.944, 9.266, 17.667], [6.947, 9.704, 23.576], [-0.064, 0.188, 20.038], [7.109, 8.079, 15.592], [8.699, 4.415, 21.616], [1.788, 5.646, 17.958], [1.698, 9.664, 21.619], [5.198, 4.416, 21.618], [5.198, 1.691, 21.813], [6.95, 5.538, 20.04], [5.198, 3.162, 23.201], [6.947, 5.827, 22.1], [8.586, 6.414, 18.036], [-0.277, -0.401, 17.528], [6.875, 8.245, 19.523], [1.698, 1.69, 21.811], [7.93, 2.725, 14.472], [3.448, 2.015, 23.626], [3.447, 0.575, 22.102], [5.289, 4.347, 19.46], [6.948, 7.264, 23.628], [1.696, 4.416, 21.617], [1.698, 8.412, 23.201], [6.945, 0.394, 19.941], [5.279, 0.373, 18.083], [-0.054, 5.826, 22.099], [5.198, 8.412, 23.202], [-0.054, 0.576, 22.101], [1.697, 6.942, 21.809], [3.447, 9.706, 23.577], [2.225, 0.017, 17.73], [7.105, 3.073, 19.567], [3.53, 6.866, 18.097], [8.683, 0.129, 15.4], [6.946, 0.576, 22.102], [3.447, 5.827, 22.1], [5.239, 9.383, 19.532], [7.555, 1.017, 14.379], [8.079, 1.311, 17.641], [-0.132, 7.112, 14.562], [4.484, -0.555, 16.215], [3.338, 0.423, 19.942], [4.995, 8.395, 17.595], [1.445, 6.927, 13.95], [4.521, 6.177, 13.585], [0.056, 7.778, 16.215], [6.014, 1.146, 15.344], [4.867, 5.375, 15.073], [1.225, 9.442, 16.522], [4.997, 8.872, 14.502], [4.556, 2.02, 14.787], [3.546, 1.372, 16.054], [9.567, 8.545, 13.768], [7.078, 10.076, 13.467], [9.424, 5.686, 14.812], [5.002, 0.619, 10.575], [6.518, 5.342, 15.728], [9.356, 0.809, 13.146], [8.446, 7.795, 11.82], [6.606, 1.639, 18.569]]}, "run_times": ["melt and quench of 2 cells with the learned potential PET-MAD, 64 runs (167 atoms): 2,345 to 8,513 s each on 4 vCPUs (AMD EPYC, Intel Xeon).", "r²SCAN relaxation, 126 runs (167 atoms): 116 to 744 s each on 16 vCPUs (AMD EPYC, Intel Xeon).", "HSE06 single point, 4 runs (167 atoms): 436 to 985 s each on 16 vCPUs (AMD EPYC, Intel Xeon).", "r²SCAN relaxation (167 atoms): 988 s on 16 vCPUs (Intel Xeon)."]}